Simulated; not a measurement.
{"formula": "VCo7", "space_group": "P-6m2", "property": "orbital make-up of the electronic states", "method": {"name": "r²SCAN, with Löwdin's projections of the states", "program": "our DFT code", "known_error": "In our tests on 61 crystals, our DFT code and VASP agreed within 0.05 eV on a centre and 1 point on a share nine times in ten, but another choice of orbitals often changes a share by 10 to 60% of itself, and typically moves a centre by 0.1 eV, or by 0.3 for an early metal's d and 0.7 for a metal's p."}, "notes": ["Our DFT code projects the states on free atoms' orbitals, made orthogonal by Löwdin's method, and our own script averages over energy, so counts and shares are approximate.", "A shell's centre is the mean energy of the middle 80% of its filled states, over all its element's atoms, and its marks are the means around their 10% and 90% points. Its count includes its share of the bonds, so a formally empty shell has one too.", "Energies are from the Fermi level, and states are counted down to −12 eV, or −17 for V 3d. A shell may have gaps between its marks, so its centre is a mean and needn't be a level. Weight in a distant band can pull a mark far out, and the centre too.", "Densities of states are of both spins, and are converged to about 5%, except beside narrow peaks and in dips. Those at the Fermi level are averaged over about 0.1 eV, so beside a steep edge they take in its tail.", "The rest of the states lies in shells that aren't named, such as most elements' outer s, or in no orbital, as between the atoms. Most metals' empty p shells aren't projected on, so their neighbours' counts and shares take in part of that weight.", "The remaining notes are on the crystal's structure and ground state.", "r²SCAN puts the magnetic metals Cr, Fe and Co too low in energy beside many of their compounds, so one that has been made can seem unstable, most of all where that element is among its competing phases.", "r²SCAN can give a metal moments that are too large, or that the real one lacks, and can choose the wrong order."], "structure": {"cell": {"a": 4.993, "c": 4.021}, "sites": [["V", "1a", 0, 0, 0], ["Co", "1d", "1/3", "2/3", 0.5], ["Co", "3j", 0.4995, 0.5005, 0], ["Co", "3k", 0.8299, 0.1701, 0.5]], "relaxed_in": "r²SCAN", "starting_structure": "a calculated one from the Alexandria database"}, "values": {"filled_shells": {"V 3d": {"electrons_per_atom": 3.9, "centre_eV": -2.69, "lower_mark_eV": -4.8, "upper_mark_eV": -0.6}, "Co 3d": {"electrons_per_atom": 7.8, "centre_eV": -2.58, "lower_mark_eV": -4.7, "upper_mark_eV": -0.8}}, "states_at_the_fermi_level_per_eV_per_atom": 0.81, "mean_states_per_eV_per_atom_in_ranges_from_the_fermi_level": {"−1.5 to 0 eV": 1.41, "−0.3 to 0 eV": 0.8, "0 to 0.3 eV": 0.8, "0 to 1.5 eV": 1.17}, "shares_at_the_fermi_level_percent": {"Co 3d": 79, "V 3d": 9, "the rest": 12}, "states_at_the_fermi_level_per_eV_per_atom_of_its_element": {"V 3d": 0.57, "Co 3d": 0.73}}, "ground_state": {"method": "r²SCAN", "program": "our DFT code", "energy_above_hull_meV_per_atom": 66, "magnetic_order": "ferrimagnetic"}, "notes_on_the_results": {"notes": ["Within 1.5 eV of the Fermi level the density of states, per eV and atom and averaged over about 0.1 eV, is highest (2.25) at −1.35 eV. Within 1.5 eV of the Fermi level it is lowest (0.66) at +0.40 eV."]}, "run_times": {"this_property": ["Our DFT code, r²SCAN single point with density of states (8 atoms, 576 k-points, 3,600-point k-mesh for the density of states, spin-polarised): 48 s on 16 vCPUs (AMD EPYC)."]}}